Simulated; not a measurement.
{"subject": "In₂O₃ with Ge on 1.56% of the In sites (4.8×10²⁰ cm⁻³)", "series": ["Dopants on 1.56% of the In sites of In₂O₃ (4.8×10²⁰ cm⁻³)", "Ge on In in In₂O₃"], "host": {"name": "In₂O₃", "space_group": "Ia-3", "conventional_vectors_ang": {"a": [0.0, 0.0, -10.157], "b": [0.0, 10.157, 0.0], "c": [10.157, 0.0, 0.0]}, "about": "Its lattice was relaxed beforehand in our DFT code, with r²SCAN.", "conduction_edge_at": "Γ", "valence_edge_at": "0.19 of the way from Γ to H"}, "cell": {"about": "One neutral dopant in a periodic cell with the undoped lattice, so the dopants form an ordered array, all of them substitutional, with no pairs, clusters or compensating defects. It doesn't show whether so much can be dissolved, or how much of it would be active in a real sample. In particular, one neutral dopant can't form a negative DX centre by taking another's electron.", "formula": "In63O96Ge", "nearest_dopants_apart_ang": 14.4, "vectors_ang": [[0.0, 10.157, 10.157], [10.157, 0.0, 10.157], [10.157, 10.157, 0.0]]}, "structure": {"method": "r²SCAN in VASP 6.6.1 (our patched build), on a k-mesh of 3×3×3, through Γ, with our own optimiser. PBEsol first relaxed 12 starts with no symmetry in a cell of 80 atoms: the dopant on each of the 2 distinct sites, and on the best one or two, with its neighbours moved out or in, with a bond broken in either of two ways, and shaken. r²SCAN then relaxed the lowest few there, each with the symmetry that it nearly had, and the best once more with no symmetry and a bond stretched. The lowest, and up to three others that might be lower at this concentration, were then relaxed in this cell. A form with less symmetry is taken only if it's lower by about 0.03 eV. In r²SCAN, a dopant whose valence differs from the replaced atom's began with a moment, and unless one is given lost it, or was lower without it. A hybrid's own relaxation, which wasn't run, might trap a carrier that this leaves free.", "site": "In 8b, beside 6 O", "point_group": "-3", "keeps_the_site's_symmetry": true, "dopant's_move_ang": 0.0, "bonds_ang": ["O 1.958", "O 1.958", "O 1.958", "O 1.958", "O 1.958", "O 1.958"], "the_replaced_atom's_bonds_ang": ["O 2.183", "O 2.183", "O 2.183", "O 2.183", "O 2.183", "O 2.183"], "atoms_near_the_dopant_ang": ["Ge 0.000 0.000 0.000", "O 1.278 1.252 -0.797", "O -1.278 -1.252 0.797", "O 0.797 -1.278 -1.252", "O 1.252 -0.797 1.278", "O -0.797 1.278 1.252", "O -1.252 0.796 -1.278", "In 2.161 0.028 -2.510", "In -0.028 2.510 -2.161", "In -2.161 -0.028 2.510", "In 0.028 -2.510 2.161", "In -2.510 2.161 0.028", "In 2.509 -2.162 -0.028", "In 2.520 2.870 0.027", "In -2.520 -2.870 -0.027", "In -2.871 -0.027 -2.520", "In 0.027 2.520 2.870", "In 2.870 0.027 2.520", "In -0.027 -2.520 -2.871", "O 3.663 1.350 0.957", "O -3.663 -1.350 -0.957", "O -0.957 -3.663 -1.350", "O 1.350 0.957 3.663", "O 0.957 3.663 1.350", "O -1.350 -0.957 -3.663", "O 0.965 1.426 -3.683", "O 3.683 -0.965 -1.426", "O -0.965 -1.426 3.683", "O -3.683 0.965 1.426", "O 1.425 -3.683 0.965", "O -1.426 3.683 -0.965"], "other_forms": [{"energy_over_it_eV": 0.22, "site": "In 24d, beside 6 O", "point_group": "2", "keeps_the_site's_symmetry": true, "dopant's_move_ang": 0.0, "bonds_ang": ["O 1.916", "O 1.916", "O 1.954", "O 1.954", "O 2.068", "O 2.068"]}], "notes": ["Another site or form lies close, and the other methods might prefer it."]}, "lattice_strain": {"method": "r²SCAN in VASP 6.6.1 (our patched build): the doped cell's stress, less the undoped cell's and corrected for the plane waves' cutoff and the forces left on its atoms, over the host's stiffness. This is the strain that would free the cell, to first order, averaged over the dopant's orientations. It includes the free carriers' own effect. The bands below are at the undoped lattice, and the gap's further change is the undoped host's under this strain, in r²SCAN.", "known_error": "Against measured lattices, for 17 dopants in Si, Ge, diamond, GaAs, GaSb and two oxides, the median error in the strain over the dopants' density was 0.25 Å³, or 9%, with every sign right, which passed our check. In those oxides, Nb's in SrTiO₃ was 1% too large, and Sn's in In₂O₃ 37% too small. It has no layered host.", "mean_linear_strain_percent": -0.085, "linear_strain_over_the_dopants'_density_ang3": -1.78, "gap's_further_change_eV": 0.014}, "bands": {"method": "Each method is a self-consistent run in VASP 6.6.1 (our patched build) on the structure above, with a Gaussian smearing of 0.08 eV and no spin–orbit coupling. Our own script unfolds its orbitals by projecting them on the host's Bloch states. A doped cell's band edge is where most of the weight of the host's edge state has gone, so the dopant's own states may lie in the gap beyond it. Where the dopant splits degenerate states, an edge or valley is the mean of those that fold onto one k-point of the cell. Changes are from the same cell with no dopant, and an edge's own shift is against the mean potential at the cores of the host's atoms beyond the dopant's neighbours. A share on an atom is that of the weight within all the atoms' spheres. Carriers count as free where over half of their orbital (or 35%, if that gives a whole number of them) lies on the host's few states nearest the edge, or nearly all on its nearest dozen, and the edge itself holds some. Two filled orbitals that share one such state evenly count as one. The plane waves reach 430 eV, with the PAW files Ge_d_GW, In_d_GW and O_GW. The undoped host's Fermi surface for that many carriers comes from fine k-meshes of its primitive cell, in the same method, at 0 K, and gives the rigid bands' values. The unfolded band's shift and slope at one pair of k-points then give the values with the dopant, and those with the same carriers in a uniform background in its place. Those points lie away from the array's Bragg planes, on HSE06's surface for the nearest of 0.5, 1, 2 or 3 carriers in the cell. An ordered array also slows an orbital just by mixing in the host's states that it folds nearby, as a random alloy wouldn't. So the slope is divided by that which the same mixture of up to 14 of the nearest would have in the rigid bands. The Fermi level and the edges keep the array's repulsion between those states, except among nearly level ones, whose mean is taken. The optical mass is ne²/ε₀ωp², with ωp unscreened, so a measured plasma edge lies lower by about √ε∞. It has no enhancement by phonons. None of these functionals has the carriers' dynamical screening, which narrows a real doped crystal's gap, and only the hybrid has part of their exchange. The absorption edge is the lowest vertical transition that the carriers don't block, whether or not it's allowed, with no excitons or band tails. The band that holds no carriers is taken to shift as its edge does. The array folds host states near the conduction edge onto each other, and the dopant's self-consistent potential mixes them. The scattering potential is the root-mean-square matrix element between those that first become nearly level, about 0.99 eV from the edge and 0.54 Å⁻¹ apart, times the cell's volume. Where a second band is nearly level at the same wavevector, the mean includes the element with it too, which may be zero by symmetry. In the Born approximation the rate of scattering between them goes as its square. It isn't a mobility, and says nothing of scattering between other states. It's left out where the dopant mixes them strongly with further levels.", "known_error": "The masses missed our check against measured plasma energies: for 10 pairs of host and dopant, HSE06's median error was 32%, and the meta-GGAs' 19 to 34%. In HSE06, Mo in In₂O₃ got no mass, and counts as a miss. P in Ge was within 1%, Sn in In₂O₃ about 10% too light, C in GaAs 45% too heavy, and Nb in SrTiO₃ 65% too light. Two labs' masses for Al in ZnO themselves differ by a factor of 1.8. The rise of the absorption edge, or of the Fermi level over the valence edge, missed our check: for 10 donors in oxides and GaN, HSE06's was always above the measured one, by a median of 0.24 eV, or 82%, and the meta-GGAs' by 0.23 to 0.29 eV. It had the right order in 39 of the 41 pairs of one lab's samples that differ by over 0.05 eV. The gap's narrowing by carriers missed our check: for Si in β-Ga₂O₃ and Zn in GaAs, HSE06 gave only about 12% of that inferred from measurements, and the meta-GGAs about 5%. In our tests on F in ZnO and Al in Si, a cutoff of 620 eV with finer grids moved the meta-GGAs' change of gap, Fermi level and mass by at most 1%. For Al in 54 atoms of Si, a finer k-mesh moved HSE06's by 3%, 1% and under 1%. The array's shape matters. For 147 dopants in two shapes of cell, scaled to one concentration, r²SCAN's change of gap differed by a median of 0.012 eV (28% of it), and for one in ten by over 0.04 eV, or more than its own size. Between two shapes of cell, for 120 donors and acceptors in r²SCAN, the dopant's effect on the Fermi level differed by a median of 0.006 eV (2% of its depth), and for one in ten by over 0.04 eV (9%). Its effect on the mass differed by under 4% of the mass for nine in ten.", "r²SCAN, a meta-GGA": {"k_mesh": "3×3×3, through Γ", "spin": "It was run without spin.", "outcome": "Each dopant gives 1 free electron to the host's conduction band, or 4.8×10²⁰ cm⁻³.", "undoped_gap_eV": 1.647, "gap_change_eV": -0.053, "conduction_edge": {"shift_eV": -0.059, "weight_kept_percent": 99, "on_the_dopant_percent": 1.1}, "valence_edge": {"shift_eV": -0.006, "weight_kept_percent": 95, "on_the_dopant_percent": 0.0}, "free_electrons": {"with_the_dopant": {"fermi_level_above_the_conduction_edge_eV": 0.847, "fermi_level_above_the_valence_edge_eV": 2.441, "absorption_edge's_rise_eV": 0.799, "optical_mass_in_electron_masses": 0.329, "unscreened_plasma_energy_eV": 1.41}, "undoped_in_a_uniform_background": {"gap_change_eV": -0.009, "fermi_level_above_the_conduction_edge_eV": 0.846, "absorption_edge's_rise_eV": 0.842, "optical_mass_in_electron_masses": 0.328, "unscreened_plasma_energy_eV": 1.42}, "undoped_with_rigid_bands": {"fermi_level_above_the_conduction_edge_eV": 0.845, "absorption_edge's_rise_eV": 0.849, "optical_mass_in_electron_masses": 0.329, "unscreened_plasma_energy_eV": 1.42, "states_at_the_fermi_level_per_eV_cm3": 1.1e+21}, "rigid_bands'_change_with_spin_orbit_coupling": {"fermi_level's_depth_eV": -0.001, "optical_mass_percent": 0}}, "band_at_the_fermi_surface": {"slope_over_the_undoped_band's": 1.0, "with_only_the_seven_nearest_put_down_to_the_array": 1.0, "with_the_array's_own_slowing": 1.0, "weight_kept_percent": 98, "on_the_dopant_percent": 1.2, "mostly_in_its_shell": "s", "on_the_replaced_atom_when_undoped_percent": 0.9}, "scattering_potential_for_electrons_eV_ang3": 39.0}, "TASK, a meta-GGA made for band gaps": {"k_mesh": "3×3×3, through Γ", "spin": "It was run without spin.", "outcome": "Each dopant gives 1 free electron to the host's conduction band, or 4.8×10²⁰ cm⁻³.", "undoped_gap_eV": 2.666, "gap_change_eV": -0.074, "conduction_edge": {"shift_eV": -0.08, "weight_kept_percent": 99, "on_the_dopant_percent": 1.4}, "valence_edge": {"shift_eV": -0.005, "weight_kept_percent": 95, "on_the_dopant_percent": 0.0}, "free_electrons": {"with_the_dopant": {"fermi_level_above_the_conduction_edge_eV": 0.759, "fermi_level_above_the_valence_edge_eV": 3.351, "absorption_edge's_rise_eV": 0.691, "optical_mass_in_electron_masses": 0.345, "unscreened_plasma_energy_eV": 1.38}, "undoped_in_a_uniform_background": {"gap_change_eV": -0.025, "fermi_level_above_the_conduction_edge_eV": 0.761, "absorption_edge's_rise_eV": 0.742, "optical_mass_in_electron_masses": 0.344, "unscreened_plasma_energy_eV": 1.38}, "undoped_with_rigid_bands": {"fermi_level_above_the_conduction_edge_eV": 0.758, "absorption_edge's_rise_eV": 0.764, "optical_mass_in_electron_masses": 0.345, "unscreened_plasma_energy_eV": 1.38, "states_at_the_fermi_level_per_eV_cm3": 1.1e+21}}, "band_at_the_fermi_surface": {"slope_over_the_undoped_band's": 1.0, "with_only_the_seven_nearest_put_down_to_the_array": 1.0, "with_the_array's_own_slowing": 0.99, "weight_kept_percent": 98, "on_the_dopant_percent": 1.6, "mostly_in_its_shell": "s", "on_the_replaced_atom_when_undoped_percent": 0.9}, "scattering_potential_for_electrons_eV_ang3": 54.0}, "LAK, a meta-GGA made for gaps and bonding": {"k_mesh": "3×3×3, through Γ", "spin": "It was run without spin.", "outcome": "Each dopant gives 1 free electron to the host's conduction band, or 4.8×10²⁰ cm⁻³.", "undoped_gap_eV": 1.917, "gap_change_eV": -0.052, "conduction_edge": {"shift_eV": -0.056, "weight_kept_percent": 99, "on_the_dopant_percent": 1.2}, "valence_edge": {"shift_eV": -0.004, "weight_kept_percent": 95, "on_the_dopant_percent": 0.0}, "free_electrons": {"with_the_dopant": {"fermi_level_above_the_conduction_edge_eV": 0.814, "fermi_level_above_the_valence_edge_eV": 2.679, "absorption_edge's_rise_eV": 0.766, "optical_mass_in_electron_masses": 0.334, "unscreened_plasma_energy_eV": 1.4}, "undoped_in_a_uniform_background": {"gap_change_eV": -0.002, "fermi_level_above_the_conduction_edge_eV": 0.814, "absorption_edge's_rise_eV": 0.815, "optical_mass_in_electron_masses": 0.334, "unscreened_plasma_energy_eV": 1.4}, "undoped_with_rigid_bands": {"fermi_level_above_the_conduction_edge_eV": 0.813, "absorption_edge's_rise_eV": 0.817, "optical_mass_in_electron_masses": 0.334, "unscreened_plasma_energy_eV": 1.4, "states_at_the_fermi_level_per_eV_cm3": 1.1e+21}}, "band_at_the_fermi_surface": {"slope_over_the_undoped_band's": 1.0, "with_only_the_seven_nearest_put_down_to_the_array": 1.0, "with_the_array's_own_slowing": 0.99, "weight_kept_percent": 98, "on_the_dopant_percent": 1.2, "mostly_in_its_shell": "s", "on_the_replaced_atom_when_undoped_percent": 1.0}, "scattering_potential_for_electrons_eV_ang3": 41.0}, "no_result": {"HSE06": "It wasn't run in this cell."}, "agreement": "The methods agree on the number of free carriers. At the undoped lattice the gap narrows in r²SCAN, TASK and LAK. Against the rigid bands', the optical mass changes by no more than 8% in r²SCAN, TASK and LAK."}, "run_times": ["PBEsol relaxation of a doped cell in VASP, 12 runs (80 atoms): 252 to 1,372 s each on 8 vCPUs (AMD EPYC, Intel Xeon).", "r²SCAN relaxation of a doped cell in VASP, 8 runs (80 to 160 atoms): 1,978 to 16,403 s each on 32 vCPUs (AMD EPYC, Intel Xeon).", "r²SCAN bands of the doped cell in VASP (160 atoms): 6,326 s on 32 vCPUs (AMD EPYC).", "r²SCAN bands of the undoped cell in VASP (160 atoms): 5,321 s on 32 vCPUs (Intel Xeon).", "r²SCAN bands of the undoped cell with carriers in a uniform background in VASP (160 atoms): 2,669 s on 32 vCPUs (Intel Xeon).", "TASK bands of the doped cell in VASP (160 atoms): 7,442 s on 32 vCPUs (Intel Xeon).", "TASK bands of the undoped cell in VASP (160 atoms): 5,901 s on 32 vCPUs (AMD EPYC).", "TASK bands of the undoped cell with carriers in a uniform background in VASP (160 atoms): 4,263 s on 32 vCPUs (Intel Xeon).", "LAK bands of the doped cell in VASP (160 atoms): 4,677 s on 32 vCPUs (Intel Xeon).", "LAK bands of the undoped cell in VASP (160 atoms): 6,269 s on 32 vCPUs (AMD EPYC).", "LAK bands of the undoped cell with carriers in a uniform background in VASP (160 atoms): 4,341 s on 32 vCPUs (AMD EPYC).", "r²SCAN stress of the doped cell in VASP (160 atoms): 13,383 s on 32 vCPUs (Intel Xeon).", "r²SCAN stress of the undoped cell in VASP (160 atoms): 5,708 s on 32 vCPUs (Intel Xeon)."]}